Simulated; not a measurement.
{"what": "One Xe atom of 14.3 eV hits bare Pt(111), at 45° from the normal, as an ion from a plasma would", "aimed_at": "point 23 of an evenly scattered sequence, travelling at 232° from the x axis", "series": "Other records change one of the energy, the projectile, the angle, the aim and the surface.", "method": "Born–Oppenheimer dynamics on r²SCAN forces from plane-wave PAW DFT in VASP, at a cutoff of 400 eV, with the PAW files Pt and Xe_GW, the Γ point, Gaussian smearing of 0.2 eV and no dipole correction. Our script moved the atoms by velocity Verlet, with a varying time step. The slab was relaxed in r²SCAN, to forces of 0.02 eV/Å, and starts at rest, with no thermal or zero-point motion. The Xe arrives as a neutral atom with 14.3 eV far from the surface, and stands for an ion that has been neutralised on its way in. The atoms at the slab's back are on weak springs, with friction and a mass of at least 16 daltons, so that they take up the shock as a deep solid would. Atoms over 5.5 Å to the side of the first contact have a weaker friction, which takes up what would have spread sideways, unless the projectile has touched them or they're off their sites. Spin-polarised states are tried as atoms come loose, but only for H and for those with two or more unpaired electrons when free, and not always for fast ones, which can be taken out from 1 Å beyond a bond's length. If a trial's state is lower, and the atom or group that gains the moment is loose, that gets the difference back as motion, having been pulled back by too high a state. Otherwise the difference is lost. Whatever comes clear of the slab is taken out of the cell, and its energy is corrected for the rest of its way by calculating it and the slab apart. The run ends 60 fs after the last atom had 1 eV or was on its way out, or at a limit of time or steps. It goes on for up to 510 fs after the hardest collision while a halogen, or a projectile heavier than He, is driven in and most of the energy is potential, since it may then rebound. If a bond has changed, an atom other than H is over 2 Å from its place, or the slab has gained or lost an atom, it's then relaxed with its back held, which is a sudden quench.", "surface": "The slab was cut from the bulk crystal, with 5 atomic layers. The lowest 2 are held at the bulk's places. For this impact it was repeated sideways, to 2.33 times the area. The cell is Pt₁₄₀, over 187 Å², and 9.0 Å thick. Here only 28 atoms count as its back, and the rest are free.", "known_errors": "This is one trajectory, and no yield or mean. The first collision changes smoothly with the aim and the energy, but what leaves and what damage stays can change wholly with a shift of a few tenths of an Å, as a real surface's vibrations would bring. The surface is undamaged, where one under a plasma is soon disordered. The electrons stay in their ground state, so an ion's neutralisation energy and any heating of the electrons are left out. The usual cells' sizes and frictions were tested with the learned potential NEP89 and a ZBL repulsion, on 780 impacts of Ar at 25 to 75 eV on 13 surfaces, against cells of about 800 to 1,500 atoms, which for the amorphous ones were wider but no deeper. The projectile's fate was the same in 97%, and the energy that it kept differed by a mean 0.4% of the impact's. Where either cell lost an atom off its top, both lost as many in about 70%. The counts of broken bonds differed by 28% of their mean. In r²SCAN this method passed our check against measured scattering and trapping of noble gases on Pt and W, which doesn't test damage or sputtering. For Xe of 4 to 14 eV on Pt(111), the 89 of 96 trajectories that left at the measured angles lost a mean 47% of their energy, against 53% measured at 800 K (Rettner, Barker and Bethune, Phys. Rev. Lett. 67, 2183 (1991), read off a later replot). Their mean error was 11% of the loss, and 34% of its larger changes, of which 94% had the right sign. That met the mark that we had set beforehand. Of He atoms of 8, 15 and 25 eV on W(100), in a narrower cell of 64 atoms with the c(2×2) reconstruction, 0 of 32, 4 of 32, 9 of 32 weren't reflected, which a thin slab and a short run overstate, against 1%, 6%, 20% measured (van Gorkum and Kornelsen, Radiat. Eff. 52, 25 (1980)). That met the mark that we had set beforehand.", "depths": "Depths count down from the host's top, which is the highest atom of its own elements in the slab at rest, outside any loose molecule, and are negative above that. Bonds are judged by distance.", "first_atoms_near_the_line_of_flight_in_r²SCAN": [{"atom": "Pt", "depth_Å": 0.0, "off_the_line_by_Å": 1.63, "bonded_to": "9 Pt", "its_shortest_bond_Å": 2.77, "Bader_charge_e": -0.05}, {"atom": "Pt", "depth_Å": 0.0, "off_the_line_by_Å": 1.95, "bonded_to": "9 Pt", "its_shortest_bond_Å": 2.77, "Bader_charge_e": -0.05}, {"atom": "Pt", "depth_Å": 0.0, "off_the_line_by_Å": 0.68, "bonded_to": "9 Pt", "its_shortest_bond_Å": 2.77, "Bader_charge_e": -0.05}, {"atom": "Pt", "depth_Å": 2.33, "off_the_line_by_Å": 1.87, "bonded_to": "12 Pt", "its_shortest_bond_Å": 2.77, "Bader_charge_e": 0.04}], "outcome_in_r²SCAN": "The Xe is reflected, and keeps 6.46 eV (45.1% of its energy). Nothing else leaves within 315 fs. No bond is left broken or new.", "the_trajectory_in_r²SCAN": {"fs": 315, "steps": 82, "the_projectile's_greatest_depth_Å": -1.5, "its_closest_approaches_Å": {"Pt": 2.13}, "what_came_clear": [{"what": "Xe", "through": "the top", "clear_after_fs": 255, "kinetic_energy_far_away_eV": 6.46, "degrees_from_the_normal": 40, "turned_by_degrees": 95, "cost_of_the_rest_of_its_way_when_taken_out_eV": 0.04}], "greatest_kinetic_energy_of_one_of_the_slab's_atoms_eV": {"Pt": {"in_the_trajectory": 2.4, "from_a_head-on_collision_of_two_free_atoms": 13.75}}, "where_the_energy_is_at_the_end_eV": {"the_motion_of_all_that_left": 6.46, "the_motion_of_all_that_stayed": 2.54, "potential_energy": 2.55, "taken_up_by_friction": 2.75, "lost_by_the_total's_error": 0.0}, "some_steps": {"columns": ["fs", "the projectile's depth, Å", "its kinetic energy, eV", "its nearest atom, Å", "the slab's kinetic energy, eV", "the potential energy, eV"], "rows": [[1.3, -4.4, 14.36, "Pt 4.43", 0.0, -0.06], [16.5, -3.91, 14.4, "Pt 3.92", 0.0, -0.1], [30.6, -3.45, 14.43, "Pt 3.50", 0.0, -0.12], [44.7, -2.98, 14.35, "Pt 3.16", 0.0, -0.04], [59.0, -2.53, 13.95, "Pt 2.93", 0.0, 0.36], [73.5, -2.08, 12.82, "Pt 2.54", 0.04, 1.43], [89.2, -1.69, 9.54, "Pt 2.17", 0.47, 4.3], [96.3, -1.57, 8.12, "Pt 2.14", 1.21, 4.99], [128.4, -1.61, 5.69, "Pt 2.14", 4.09, 4.53], [171.5, -2.52, 6.59, "Pt 3.12", 3.28, 4.21], [213.3, -3.52, 6.57, "Pt 4.04", 2.2, 4.23], [255.2, -4.51, 6.5, "Pt 4.78", 1.95, 4.01], [296.7, null, null, null, 2.25, 3.13]]}}, "the_hardest_collision": {"about": "The step with the greatest force on the projectile, before anything had left. Its potential energy counts from the slab at rest and the projectile far away, and is a single point in each method on r²SCAN's structures. ", "fs": 96.3, "depth_Å": -1.57, "nearest_atom": "Pt", "distance_Å": 2.14, "r²SCAN_force_eV_per_Å": 14.7, "the_projectile's_kinetic_energy_eV": 8.12, "potential_energy_eV": {"r²SCAN": 4.99, "r²SCAN+rVV10": 4.64, "PBEsol": 4.23, "RPBE": 5.97}, "the_methods'_spread": "1.74 eV, which is 12% of the impact's energy"}, "starting_structure": {"about": "36 atoms at and beneath the first contact, relaxed in r²SCAN. All places are in Cartesian Å, with x and y from the aim, and z from the host's top. The line of flight crosses x = y = 0 at z = 2.00.", "cell": [[14.422, 2.776, 0.0], [-9.615, 11.102, 0.0], [0.0, 0.0, 23.0]], "atoms": ["Pt 1.04 -1.05 0.00", "Pt -1.36 0.34 0.00", "Pt -1.36 3.12 0.00", "Pt 3.45 3.12 0.00", "Pt 3.45 -2.43 0.00", "Pt -3.77 1.73 0.00", "Pt 1.04 -3.82 0.00", "Pt 5.85 1.73 0.00", "Pt 3.45 5.89 0.00", "Pt -3.77 4.51 0.00", "Pt 1.04 1.73 0.00", "Pt 3.45 0.34 0.00", "Pt 1.04 4.51 0.00", "Pt -1.36 -2.43 0.00", "Pt -3.76 -1.05 0.00", "Pt -1.36 5.89 0.00", "Pt 5.85 -1.04 0.00", "Pt 0.24 0.35 -2.33", "Pt 2.65 1.73 -2.33", "Pt 0.24 3.12 -2.33", "Pt 2.65 -1.04 -2.33", "Pt -2.16 1.73 -2.33", "Pt 0.24 -2.43 -2.33", "Pt -2.16 -1.04 -2.33", "Pt 2.65 4.51 -2.33", "Pt 5.05 0.35 -2.33", "Pt -2.16 4.51 -2.33", "Pt 5.05 3.12 -2.33", "Pt 0.24 5.90 -2.33", "Pt 2.65 -3.82 -2.33", "Pt -4.56 0.34 -2.33", "Pt 1.85 0.35 -4.62", "Pt -0.56 1.74 -4.62", "Pt -0.56 -1.04 -4.62", "Pt 1.84 3.12 -4.62", "Pt 1.85 -2.43 -4.62"]}, "run_times": ["r²SCAN relaxation in VASP (140 atoms): 4,048 s on 32 vCPUs (AMD EPYC).", "single points of a free atom or molecule in VASP, in several spin states (r²SCAN) (1 atoms): 139 s on 16 vCPUs (AMD EPYC).", "a leg of a r²SCAN trajectory in VASP, 2 runs (141 atoms): 1,633 to 12,177 s each on 32 vCPUs (Intel Xeon).", "single points in VASP (r²SCAN, r²SCAN+rVV10, PBEsol, RPBE), 2 runs (140 to 141 atoms): 1,139 to 1,284 s each on 32 vCPUs (Intel Xeon).", "single points of a free atom or molecule in VASP, in several spin states (r²SCAN, r²SCAN+rVV10, PBEsol, RPBE) (1 atoms): 111 s on 16 vCPUs (AMD EPYC).", "r²SCAN single point in VASP, with Bader's charges by critic2 (140 atoms): 1,088 s on 32 vCPUs (Intel Xeon)."]}